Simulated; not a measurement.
{"step": "SiI* → I* + Si*", "face": "Cu(111)", "about": "Part of a network of reactions for the thermal atomic layer deposition of Cu on itself. The slab was cut from the crystal at rev-vdW-DF2's lattice (a = 3.608 Å), and is 6.2 Å thick, with its lowest 50% of atoms held. In rev-vdW-DF2's tests of this slab with Cl, CO and an adatom, a finer k-mesh than the energies' moved an energy of adsorption by up to 0.02 eV (1.4%), a wider cell (where the site was the same) by 0.03 eV (2.2%), and more held layers by 0.04 eV (3.0%), where the percentages are of those energies' mean size.", "method": "Plane-wave PAW DFT in our DFT code. rev-vdW-DF2 made the structures and vibrations, from starts that learned potentials proposed, and r²SCAN+rVV10, optB88-vdW and RPBE are single points on those structures. optB88-vdW is close kin to rev-vdW-DF2, so their agreement shows little, and RPBE has no dispersion, so it binds large fragments too weakly. A star marks what is adsorbed. Each fragment is alone in its cell on a clean face, where a film that grows is crowded and rough. Energies are electronic, with no zero-point energy unless they say so. The slab is Cu64, with its lowest 32 atoms held, in a cell of 0.90 nm² by 22.5 Å, with a dipole correction. Its k-mesh is 2×2 shifted for structures and 4×4 shifted for energies, which are extrapolated from a Gaussian smearing of 0.2 eV. Each energy had a search for lower electronic states. rev-vdW-DF2's also tested for a magnet, and the other methods have spin only where it found one. Wavenumbers are with the slab held still, so by the reduced mass the stretch of a bond to one of its atoms is too low, by up to about half where that atom is much the lighter. Reactants and products are each at their lowest found, and apart, from runs that aren't among those timed here. Atoms count as bonded within 1.22 times the sum of their covalent radii plus 0.1 Å, and hollows of different stacking aren't told apart.", "search": "The learned potential PET-MAD began 18 scans and 40 guesses with the bonds half made, and refined the lowest, which it also tried at 24 other places. Another learned potential climbed from 32 copies of the lowest tops. DFT tried 2 of the lowest paths, and a lower one may exist. Moves between sites and conformers are taken to be faster than the step. One calculator jumped between all these structures, which is the likely cause of any warning on its trajectory's energy.", "known_errors": ["Against 15 barriers of small molecules on Ru, Rh, Ir and NiAl, derived from measurements (three are those of functionals that match molecular beams, one of them RPBE), the mean absolute error was 0.41 eV (46% of the mean size) in rev-vdW-DF2, 0.50 (55%) in r²SCAN+rVV10, 0.35 (39%) in optB88-vdW and 0.16 (18%) in RPBE. On average rev-vdW-DF2 put the 7 from the gas 0.56 eV (77%) too low, the 5 splittings on the surface 0.29 eV (31%) too low and the 3 recombinations 0.28 eV (22%) too high. In rev-vdW-DF2, 29 differences between them of over 0.2 eV (0.87 on average) were 58% off, and 86% had the right sign. So rev-vdW-DF2 missed our pass mark (0.2 eV and 25%, with differences under 50% off and 85% right in sign). RPBE met it. Trends between faces are barely tested. No measured case had a halogen, a precursor or a large ligand, or was on Mo or a silicide.", "A random 162 steps were searched again on PET-MAD alone, about three times as hard and from another seed. In rev-vdW-DF2 its top was over 0.1 eV lower (about 14% of a typical barrier) in 24, and that much higher in 11. Only 10 of the lower ones were converged saddles that lead to the products, and those were at most 0.5 eV lower.", "As a test of the program alone, VASP made r²SCAN+rVV10 single points on the same structures for 1099 steps of smaller fragments without spin. Its barriers differed from our DFT code's by a mean 0.004 eV (0.6% of their mean size), and by at most 0.03."], "outcome": "The top is a saddle that was converged on DFT's forces, with a negative curvature along its mode. DFT relaxations from its two sides gave the structures before and after it. Those could stop at 0.05 eV/Å, so either may be a shelf and no true minimum. The saddle's mode hardly changes the reacting Si–I distance, so it's mainly another motion, such as a turn, a slide or an approach to the slab.", "top_above_the_reactants_eV": {"rev-vdW-DF2": 0.21, "r²SCAN+rVV10": 0.22, "optB88-vdW": 0.19, "RPBE": 0.36, "range": "0.17 eV, 69% of their mean size (0.03 eV without RPBE)"}, "reaction_energy_eV": {"rev-vdW-DF2": -0.29, "r²SCAN+rVV10": -0.43, "optB88-vdW": -0.27, "RPBE": 0.1, "range": "0.53 eV, 194% of their mean size (0.16 eV without RPBE)", "signs": "differ, but only by RPBE's"}, "rates": {"about": "By transition-state theory, at kT/h over the highest in free energy of the top and the two sides, with no tunnelling, diffusion or count of equivalent paths. Where two fragments meet, a constant is per site, and is to be multiplied by both coverages. The adsorbate's atoms vibrate harmonically on a rigid slab, with imaginary modes and those under 50 cm⁻¹ raised to that, which understates the entropy of what is loosely bound.", "°C": [200, 300, 400], "forward": {"rev-vdW-DF2_zero_point_change_to_the_top_eV": -0.01, "rev-vdW-DF2_prefactor_over_the_top_at_300_°C_per_s": "2.5e+12", "log10_rate_constant_per_s": {"rev-vdW-DF2": [10.3, 10.7, 10.9], "r²SCAN+rVV10": [10.1, 10.5, 10.8], "optB88-vdW": [10.4, 10.8, 11.0], "RPBE": [8.6, 9.3, 9.8], "range": [1.8, 1.5, 1.2], "range_without_RPBE": [0.3, 0.3, 0.2]}}, "backward": {"rev-vdW-DF2_zero_point_change_to_the_top_eV": 0.0, "rev-vdW-DF2_prefactor_over_the_top_at_300_°C_per_s": "1.8e+12", "log10_rate_constant_per_s": {"rev-vdW-DF2": [7.0, 7.9, 8.6], "r²SCAN+rVV10": [5.3, 6.5, 7.4], "optB88-vdW": [7.3, 8.2, 8.8], "RPBE": [9.4, 9.9, 10.3], "range": [4.1, 3.4, 2.9], "range_without_RPBE": [2.0, 1.7, 1.4]}}}, "in_rev-vdW-DF2": {"apart": {"SiI*": "Si to 3 Cu", "I*": "I to 3 Cu", "Si*": "Si to 3 Cu"}, "along_the_path": {"before": {"eV_against_the_top_on_the_structures_mesh": -0.18, "parting_Si1–I2_Å": 2.46, "bonded": "Si to 3 Cu"}, "top": {"eV_against_the_top_on_the_structures_mesh": 0.0, "parting_Si1–I2_Å": 2.54, "bonded": "Si to 3 Cu"}, "after": {"eV_against_the_top_on_the_structures_mesh": -0.43, "parting_Si1–I2_Å": 4.59, "bonded": "Si to 3 Cu; I to 3 Cu"}}, "at_the_top": {"bonds_to_the_slab_Å": {"Si1–Cu(s)": [2.27, 2.27, 2.41]}, "own_bonds_Å": {"Si1–I2": 2.54}, "bader_charge_e": 0.14, "bader_charges_e": {"Si1": 0.49, "I2": -0.36}, "work_function_eV": {"clean": 5.02, "with_it": 4.97}, "d_band_centre_of_the_bonded_atoms_when_clean_eV": -2.44, "largest_move_of_a_slab_atom_Å": 0.1, "wavenumbers_cm-1": "30i 15 55 183 186 353", "structure_Å": "Si1 0.00 0.00 1.73; I2 1.71 1.05 3.29; Cu(s) 0.21 -1.47 0.01; Cu(s) -1.17 0.90 0.01; Cu(s) 1.46 0.84 0.01"}}, "run_times": ["a search for a fragment's poses with the learned potential PET-MAD (66 atoms): 123 s on 16 vCPUs (AMD EPYC).", "a search for a step's saddles with the learned potential PET-MAD (66 atoms): 644 s on 16 vCPUs (Intel Xeon).", "rev-vdW-DF2 search for a saddle and its ends in our DFT code, with the learned potential PET-MAD choosing the steps (66 atoms): 472 s on 16 vCPUs (AMD EPYC).", "rev-vdW-DF2 relaxation of a slab in our DFT code (64 atoms): 33 s on 16 vCPUs (AMD EPYC).", "rev-vdW-DF2 single point on a slab in our DFT code, with a search for lower electronic states, 3 runs (64 to 66 atoms): 61 to 800 s each on 16 vCPUs (AMD EPYC, Intel Xeon).", "r²SCAN+rVV10 single point on a slab in our DFT code, with a search for lower electronic states, 2 runs (64 to 66 atoms): 156 to 167 s each on 16 vCPUs (AMD EPYC).", "optB88-vdW single point on a slab in our DFT code, with a search for lower electronic states, 2 runs (64 to 66 atoms): 51 to 132 s each on 16 vCPUs (AMD EPYC, Intel Xeon).", "RPBE single point on a slab in our DFT code, with a search for lower electronic states, 2 runs (64 to 66 atoms): 42 to 50 s each on 16 vCPUs (AMD EPYC, Intel Xeon).", "searches for saddles and their ends with a learned potential, and not DFT (66 atoms): 16 s on one shared H100.", "rev-vdW-DF2 force constants of an adsorbate by finite differences in our DFT code (66 atoms): 192 s on 16 vCPUs (AMD EPYC)."]}